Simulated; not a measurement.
{"formula": "YAlTeO6", "space_group": "P-31c", "property": "Bader charges", "method": {"name": "r²SCAN, with Bader's analysis of the density", "program": "our DFT code", "known_error": "In our tests on over 100 crystals, our DFT code's and VASP's mean charges of an element differed by 0.01 e in the median, and by about 0.3 e at most, in perchlorates, where our DFT code's match a calculation with all the electrons."}, "notes": ["A Bader charge is not an oxidation state: in a salt it's usually smaller, and in an alloy it also counts how the atoms share the space.", "Our own script averages the atoms' charges, and gives any maximum of the density on a bond between two like atoms of a non-metal or metalloid to those atoms.", "The values leave out spin–orbit coupling.", "The remaining notes are on the crystal's structure and ground state.", "The gap in r²SCAN is typically 20 to 30% too narrow, by our tests."], "values": {"mean_charges_e": {"Y": 2.37, "Al": 2.59, "Te": 3.47, "O": -1.4}, "mean_basin_volumes_Å3": {"Y": 12.8, "Al": 3.2, "Te": 8.3, "O": 13.7}}, "structure": {"cell": {"a": 5.017, "c": 9.79}, "sites": [["Y", "2b", 0, 0, 0], ["Al", "2c", "1/3", "2/3", 0.25], ["Te", "2d", "2/3", "1/3", 0.25], ["O", "12i", 0.002, 0.3666, 0.1421]], "relaxed_in": "r²SCAN", "starting_structure": "a calculated one from the Alexandria database"}, "ground_state": {"method": "r²SCAN", "program": "our DFT code", "energy_above_hull_meV_per_atom": 0, "magnetic_order": "none"}, "run_times": {"this_property": ["Our DFT code, r²SCAN single point with Bader charges (18 atoms, 256 k-points): 22 s on 4 vCPUs (AMD EPYC)."]}}